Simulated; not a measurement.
{"formula": "Mg2Hg2OF6", "space_group": "Fd-3m", "property": "spin–orbit splittings at the band edges", "method": {"name": "r²SCAN with spin–orbit coupling", "program": "dft", "known_error": "In our tests on 11 semiconductors with no atom heavier than tellurium, r²SCAN's split-off energies were typically 5% under the measured ones (in Carrier and Wei, arXiv:cond-mat/0403409), while its gaps are usually too narrow, and its spin splittings have had only one test against measurement (Sakano et al., arXiv:1205.3005)."}, "notes": ["The bands, and so the gap, were made self-consistent with spin–orbit coupling, with no atom moved.", "The crystal has an inversion, which with time reversal keeps every level twofold, so no band's spins are split.", "Coordinates of k are in the reciprocal axes of the conventional cell.", "The remaining notes are on the crystal's structure and ground state.", "The gap of a halide in r²SCAN is typically 25 to 35% too narrow, by our tests.", "With spin–orbit coupling a gap in r²SCAN is usually too narrow, so it needn't be nearer the real one than the gap without."], "structure": {"origin_choice": 2, "cell": {"a": 10.309}, "sites": [["Mg", "16c", 0, 0, 0], ["Hg", "16d", 0.5, 0.5, 0.5], ["O", "8b", 0.375, 0.375, 0.375], ["F", "48f", 0.3207, 0.125, 0.125]], "relaxed_in": "r²SCAN", "starting_structure": "a guess, made by putting other elements into another crystal's structure, and relaxing or resizing it with learned potentials"}, "values": {"r²SCAN_gap_without_the_coupling_eV": 1.71, "r²SCAN_gap_with_the_coupling_eV": 1.52, "valence_top_at": "near k = (0.33, 0.33, 0.33)", "conduction_bottom_at": "Γ", "valence_spin_splitting_meV": 0, "valence_spin_splitting_coefficient_α_eV_Å": 0, "conduction_spin_splitting_meV": 0, "conduction_spin_splitting_coefficient_α_eV_Å": 0}, "ground_state": {"method": "r²SCAN", "program": "dft", "energy_above_hull_meV_per_atom": 0, "magnetic_order": "none"}, "notes_on_the_results": {"notes": ["Without the coupling, neither edge is a threefold level that lies clear of the other bands, so no split-off energy is given."]}, "run_times": {"this_property": ["r²SCAN+SOC single point with band energies (22 atoms, 4×4×4 k-mesh, with a search for the band edges over many further k-points): 21 s on 16 vCPUs (Intel Xeon)."]}}